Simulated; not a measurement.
{"formula": "Ca4As2Se", "space_group": "Fd-3m", "property": "electronic permittivity and Born charges", "method": {"name": "HSE06 perturbation theory, with the ions held, on the structure from r²SCAN+rVV10", "program": "dft", "known_error": "In our tests of HSE06 on 19 crystals without moments, the electronic permittivity was typically 2% from the measured one, and at worst 35% too low."}, "notes": ["The indices and the reflectance, at normal incidence, hold well below the gap and above the vibrations, and the polarisability is by Clausius and Mossotti's relation.", "Tensors have x along a and y in the plane of a and b, and a Born tensor is that of the atom at its site's listed position, with a row for each direction of the field.", "The structure's stability wasn't tested in HSE06.", "The remaining notes are on the crystal's structure and ground state.", "The gap in r²SCAN+rVV10 is typically 20 to 30% too narrow, by our tests."], "caution": "Some of these results are doubtful; see the notes after them.", "structure": {"origin_choice": 2, "cell": {"a": 12.198}, "sites": [["Ca", "32e", 0.2368, 0.2368, 0.2368], ["As", "16c", 0, 0, 0], ["Se", "8b", 0.375, 0.375, 0.375]], "relaxed_in": "r²SCAN+rVV10", "starting_structure": "a calculated one from the Alexandria database"}, "values": {"electronic_permittivity": 4.99, "refractive_index": 2.23, "principal_refractive_indices": [2.234, 2.234, 2.234], "birefringence": 0.0, "reflectance_below_the_gap": 0.146, "electronic_polarisability_Å3_per_formula_unit": 30.9, "electronic_permittivity_tensor": [[4.99, 0, 0], [0, 4.99, 0], [0, 0, 4.99]], "born_charges_e": [{"site": "Ca", "mean": 1.88, "tensor": [[1.88, 0.09, 0.09], [0.09, 1.88, 0.09], [0.09, 0.09, 1.88]]}, {"site": "As", "mean": -2.61, "tensor": [[-2.61, -0.26, -0.26], [-0.26, -2.61, -0.26], [-0.26, -0.26, -2.61]]}, {"site": "Se", "mean": -2.32}]}, "ground_state": {"method": "r²SCAN+rVV10", "program": "dft", "energy_above_hull_meV_per_atom": 128, "magnetic_order": "none"}, "notes_on_the_results": {"notes": ["The DFT code puts the error of ε∞ from its k-points at 0.23, or 4.6% of its mean, which is within the 5% that we allow.", "Where the gap without exact exchange is narrow or closed, as it is here, HSE06's electronic permittivity can be far off."]}, "run_times": {"this_property": ["HSE06 single point (14 atoms, 16 k-points): 21 s on 16 vCPUs (Intel Xeon).", "HSE06 DFPT permittivity and Born charges with their ground state (14 atoms, 16 k-points, 16-point k-mesh for the field's response in a reduced basis, 2×2×2 k-mesh for the exact exchange in that response): 34 min on 32 vCPUs (Intel Xeon).", "Together these used 18 vCPU-hours."]}}